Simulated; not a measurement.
{"formula": "Sr2Cu2CoO2S2", "space_group": "I4/mmm", "property": "a calculation that gave no result", "of": {"calculation": "the phonons' Boltzmann equation", "settings": {"functional": "r2SCAN", "temperature": 300, "grain": 100}}, "method": {"name": "the phonons' Boltzmann equation, for the crystal as relaxed in r²SCAN", "program": "dft"}, "notes": ["The remaining notes are on the crystal's structure and ground state.", "r²SCAN can choose the wrong magnetic order, or give one to a crystal that really has none.", "r²SCAN puts the magnetic metals Cr, Fe and Co too low in energy beside many of their compounds, so this crystal's energy above the hull may be too high."], "caution": "Some of these results are doubtful; see the notes after them.", "structure": {"cell": {"a": 3.94, "c": 18.192}, "sites": [["Sr", "4e", 0, 0, 0.4076], ["Cu", "4d", 0, 0.5, 0.25], ["Co", "2a", 0, 0, 0], ["O", "4c", 0, 0.5, 0], ["S", "4e", 0, 0, 0.174]], "relaxed_in": "r²SCAN", "starting_structure": "a measured one from the Crystallography Open Database"}, "ground_state": {"method": "r²SCAN", "program": "dft", "energy_above_hull_meV_per_atom": 65, "magnetic_order": "antiferromagnetic"}, "notes_on_the_results": {"notes": ["The conductivity isn't settled, since the fitted force constants miss the cubic forces by 33.9%, where the limit is 25%. That is a failure of the fit, which in a magnet or a metal can come of the electrons changing their state as the atoms move.", "The remaining notes are on the crystal's structure and ground state.", "In its magnetic order, a distortion strains the crystal by up to 0.9%, which is averaged out in the structure that is given.", "Without a U, the gap in r²SCAN of a compound with moments on an open d shell can be several times too narrow."]}, "run_times": {"this_calculation": ["Drawing of randomly displaced supercells: 2 s on 4 vCPUs (AMD EPYC).", "r²SCAN single point, 50 runs (spin-polarised): from 2.5 min (54 atoms, 12 k-points) to 27 min (90 atoms, 18 k-points) on 16 vCPUs, summing to 7.2 h.", "PBEsol+U single point, 4 runs (18 atoms, spin-polarised): from 10 s (24 k-points, light settings) to 23 s (36 k-points) on 4 vCPUs (AMD EPYC), summing to 60 s.", "PBEsol+U single point (18 atoms, 189 k-points, spin-polarised): 19 s on 16 vCPUs (AMD EPYC).", "PBEsol+U search for the lowest filling of the orbitals, 2 runs (18 atoms, 15 k-points, spin-polarised, light settings): 6 to 33 s each on 4 vCPUs (AMD EPYC).", "PBEsol+U relaxation (18 atoms, 36 k-points, spin-polarised, 6 steps): 18 s on 16 vCPUs (AMD EPYC).", "PBEsol+U single point with band energies, 2 runs (18 atoms, 189 k-points, spin-polarised): 17 s (bands at 5 k-points) and 26 s (bands at 45 k-points) on 16 vCPUs (AMD EPYC).", "PBEsol+U DFPT permittivity and Born charges with their ground state (18 atoms, 120 k-points, 800-point k-mesh for the field's response in a reduced basis, spin-polarised): 11 min on 32 vCPUs (AMD EPYC).", "phono3py, harmonic phonons, after a fit of force constants to given forces (9 atoms, 1,014 q-points): 23 s on 16 vCPUs (AMD EPYC).", "Together these used 122 vCPU-hours."]}}